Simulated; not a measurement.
{"formula": "LaYGaAl", "space_group": "Amm2", "property": "electric field gradients and quadrupole couplings", "method": {"name": "r²SCAN", "program": "dft", "known_error": "In our tests on 74 crystals, none a known magnet or with a U, 83 quadrupole couplings lay typically 10% from the measured ones, but small ones can be far off, and in four salts with nearly degenerate d orbitals Fe's Mössbauer splittings were mostly 1.6 to 3 times too large."}, "notes": ["The gradients are for atoms at rest. Vzz is the tensor's principal value of largest size. A coupling is the size of eQVzz/h, for the isotope's tabulated quadrupole moment Q (Stone, IAEA, INDC(NDS)-0833, 2021).", "The gradients are those of the magnetic state, whose order, uneven filling of the orbitals or slight distortion can give a site a gradient or an asymmetry that the structure's symmetry forbids. Where it makes a site's atoms differ, the largest is given. An NQR line leaves out the hyperfine field of that order, which would split it."], "caution": "Some of these results are doubtful; see the notes after them.", "structure": {"cell": {"a": 4.211, "b": 4.508, "c": 11.361}, "sites": [["La", "2a", 0, 0, 0], ["Y", "2b", 0.5, 0, 0.2766], ["Ga", "2b", 0.5, 0, 0.5751], ["Al", "2a", 0, 0, 0.7116]], "relaxed_in": "r²SCAN", "starting_structure": "a calculated one from the Alexandria database"}, "values": {"sites": {"La": {"Vzz_1e21_V_per_m2": 1.51, "asymmetry": 0.23, "isotope": "139La", "quadrupole_coupling_size_MHz": 7.54, "highest_NQR_line_MHz": 1.61}, "Y": {"Vzz_1e21_V_per_m2": -1.99, "asymmetry": 0.37}, "Ga": {"Vzz_1e21_V_per_m2": -2.54, "asymmetry": 0.13, "isotope": "69Ga", "quadrupole_coupling_size_MHz": 10.5, "highest_NQR_line_MHz": 5.26}, "Al": {"Vzz_1e21_V_per_m2": 0.73, "asymmetry": 0.2, "Vzz_axis": "along a", "isotope": "27Al", "quadrupole_coupling_size_MHz": 2.59, "highest_NQR_line_MHz": 0.77}}}, "ground_state": {"method": "r²SCAN", "program": "dft", "energy_above_hull_meV_per_atom": 41, "magnetic_order": "ferromagnetic", "kind_of_order_is_decided_in_this_method": false}, "notes_on_the_results": {"notes": ["By Löwdin's projections, Al's p orbital along the axis of Vzz holds 0.72 electrons, and the two across it 0.86 each on average. These counts move charge from anions to cations, so they compare only between sites with like neighbours, and to about 0.03 electron. In our tests an imbalance of under 0.2 electron followed the gradient poorly.", "At La, Y and Ga, a coarser mesh of k-points may change the gradient by up to a quarter, or by 0.04 × 10²¹ V/m² where it is small.", "The remaining notes are on the crystal's structure and ground state.", "The magnetic order is undecided, since the lowest states are too close to rank with confidence. DFT often gives a metal weak moments that the real one lacks, so this one's may not be real."]}, "run_times": {"this_property": ["r²SCAN single point with electric field gradients, 2 runs (4 atoms, spin-polarised): 2.4 min (3,840 k-points) and 5.0 min (9,600 k-points) on 16 vCPUs (Intel Xeon).", "r²SCAN single point (4 atoms, 1,944 k-points, spin-polarised): 98 s on 16 vCPUs (Intel Xeon).", "Together these used 2.4 vCPU-hours."]}}